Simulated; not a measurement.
{"material": "amorphous SiO₂/largely crystalline HfO₂ with an oxide layer of 75% Sc and 25% V", "family": "dipole layers between amorphous silica and largely crystalline hafnia", "design": {"dopant": "V", "codopant": "Sc", "share": 75}, "added_cations_1e14_per_cm2": {"Sc": 5.44, "V": 1.81}, "method": "Learned potentials made this structure. NEP89 quenched the two films, and PET-MAD relaxed them, and then, with every mass set to 25 u, melted the middle of the stack at 5000 K, held it at 3200 K for 4.5 ps, cooled it to 1400 K in 9 ps and then to 100 K, and relaxed it. r²SCAN at 500 eV (PAW, Γ point, dipole correction) then relaxed it for up to 12 steps, towards 0.12 eV/Å. Atoms tagged 0 stayed where the potentials put them, and those tagged 2 moved as one body. The undoped stacks' and crystalline oxides' values were calculated beforehand in the DFT code, with the same PAW files. A threshold shift is the vacuum step of a blank, which is the same stack with a layer of HfO₂, less this stack's.", "check_against_measurements": "This method missed its check: for six elements, differences between mean shifts were 0.32 V off, where 0.25 was allowed and predicting no change gives 0.44. That supports a large change's direction, and not its size. The other quantities are unchecked. Measured with Sc alone, in other stacks: −0.05 V for a whole film of its oxide, with fixed charge taken out (Adachi et al., ECS Transactions 11(4), 157, 2007). No measured shift was compared for V.", "limits": "There is no silicon channel, gate metal or fixed charge, and the layer was put at the interface by hand. The potentials have no explicit long-range electrostatics. PET-MAD's energies favour large dipoles more than r²SCAN's do, so it probably exaggerates differences between layers. The slab's free faces can set its gap. The melt's height is fixed by an assumed volume for each oxide, which the added thickness mostly repeats.", "note": "This is one small glass. Its step scatters from glass to glass by 0.6 to 1.2 V, depending on the layer, so only the mean of many is a prediction. A state's shares are as the DFT code divides it among the atoms, and another division would give other shares.", "zero_of_the_shifts": "The blank only adds HfO₂ to HfO₂, which should shift nothing, yet its vacuum step lies 0.26 ± 0.05 V from that of the stack with no layer, for an unknown cause. So the zero of these shifts is unsure by about that much, and those from the blank were mostly more negative than the measured ones. This layer's mean shift is negative from the blank and positive from the stack with no layer, so the calculation doesn't show which way it moves a threshold.", "threshold_shift_of_all_cells_V": {"mean": -0.195, "standard_error": 0.083, "cells": 126, "mean_from_the_stack_with_no_layer": 0.074}, "r2SCAN": {"vacuum_step_hafnia_less_silica_eV": -2.095, "slab_gap_eV": 2.258, "highest_filled_state_shares": {"O": 0.95, "Si": 0.03, "Hf": 0.0, "Sc": 0.02, "V": 0.0}, "lowest_empty_state_shares": {"O": 0.28, "Si": 0.01, "Hf": 0.03, "Sc": 0.02, "V": 0.66}, "threshold_shift_V": 1.321, "largest_force_left_eV_per_angstrom": 0.09, "dopants": {"Sc": {"effective_coordination_number": 4.77, "oxygen_bond_angstrom": 2.067, "share_of_its_oxygens_on_Si": 0.39, "share_of_its_oxygens_on_Hf": 0.57}, "V": {"effective_coordination_number": 3.79, "oxygen_bond_angstrom": 1.709, "share_of_its_oxygens_on_Si": 0.25, "share_of_its_oxygens_on_Hf": 0.38}}, "Si_O_Si_bridges": 41, "oxygens_on_one_Si": 14, "O_O_bonds": 0}, "structure_from_the_learned_potentials": {"cell_angstrom": [10.5, 10.5, 29.0], "elements": "O O O O O O Si O O O O Si O Si O O O O O O Si Si O O O Si O O Si Si O O Si O O O Si Si O O O Si O Si O Si O O O O O Si Si Si O O Si Si O Si O Si O Si O O O Si O O O Si O O O Hf O O O Hf Hf Hf O O O Hf Hf O O O O O O O O O O O Hf O O Hf O Hf O Hf O O Hf Hf O O Hf O O Hf Hf Hf O O O O O Hf Hf Hf O O O O O O Hf O O O Hf Hf O O Hf Hf O O Sc O O O O V Sc O V O O O O O O O Sc Sc O Sc O Sc", "tags": "1000110101101101010001000110101111010011010010111001100011011011001000101211222212112122121222211111122121122121211221122221211112122112111222121111111111111111111111", "positions_angstrom": [[5.944, 8.662, 18.198], [0.661, 9.747, 8.168], [6.392, 0.08, 5.904], [7.056, 6.276, 7.793], [8.237, 1.797, 12.017], [6.517, 4.202, 9.486], [3.548, 4.322, 8.415], [3.428, 0.38, 12.029], [1.014, 5.761, 5.546], [0.214, 7.468, 10.657], [8.093, 10.13, 10.401], [2.032, 4.522, 5.844], [6.195, 5.844, 11.367], [6.55, 10.06, 9.789], [0.21, 8.219, 6.05], [8.858, 2.114, 9.477], [8.786, 9.761, 6.893], [4.07, 5.289, 9.639], [6.623, 9.384, 8.318], [3.448, 2.837, 9.063], [7.683, 5.137, 8.724], [4.88, 10.121, 12.238], [4.848, 4.446, 7.446], [6.923, 8.059, 5.968], [3.56, 4.6, 5.193], [0.981, 6.731, 9.376], [4.482, 3.862, 11.603], [0.083, 6.417, 7.957], [1.876, 9.541, 9.213], [8.781, 2.547, 7.918], [9.966, 9.003, 12.686], [0.876, 6.897, 14.942], [1.828, 8.149, 14.452], [4.8, 8.741, 13.129], [0.452, 0.403, 5.79], [5.717, 0.809, 12.938], [10.4, 6.648, 6.347], [6.131, 1.59, 6.471], [1.543, 5.393, 10.065], [2.952, 2.316, 14.014], [1.228, 3.154, 5.396], [8.576, 8.311, 13.221], [7.602, 1.926, 7.03], [0.953, 1.858, 6.356], [2.149, 7.918, 9.039], [5.069, 4.354, 5.839], [8.465, 5.838, 9.944], [5.409, 9.517, 10.797], [8.47, 4.634, 12.265], [2.431, 1.623, 6.966], [10.278, 2.245, 7.411], [0.689, 8.621, 11.699], [7.952, 1.284, 10.523], [3.51, 1.493, 8.158], [5.62, 2.829, 5.519], [5.017, 1.381, 7.624], [7.836, 5.863, 11.464], [5.363, 4.71, 10.558], [8.871, 6.285, 5.86], [4.891, 8.111, 14.611], [1.305, 9.785, 10.729], [7.275, 6.494, 6.202], [5.617, 6.647, 14.97], [1.234, 5.286, 14.673], [2.263, 4.556, 7.456], [8.531, 4.134, 7.786], [6.423, 1.218, 9.902], [10.399, 9.663, 6.723], [6.222, 5.468, 5.447], [3.064, 0.186, 8.967], [1.849, 8.253, 12.832], [7.186, 9.444, 6.783], [8.109, 7.3, 12.094], [4.053, 10.281, 23.795], [4.095, 8.886, 19.924], [9.118, 7.633, 19.438], [9.289, 2.635, 21.794], [7.549, 7.841, 23.75], [7.555, 10.284, 23.798], [5.8, 3.882, 23.378], [4.004, 1.714, 18.425], [7.552, 1.224, 22.273], [7.484, 1.087, 20.235], [7.776, 9.075, 20.155], [4.051, 2.588, 23.745], [7.46, 0.912, 13.831], [4.055, 6.469, 22.272], [9.302, 0.105, 21.984], [0.212, 1.243, 20.125], [4.05, 5.032, 23.803], [7.813, 3.81, 19.037], [2.295, 2.628, 21.792], [0.555, 5.028, 23.807], [9.297, 7.882, 21.792], [5.804, 0.106, 21.98], [4.073, 1.635, 16.505], [0.983, 9.28, 15.304], [1.658, 4.867, 16.234], [0.83, 2.017, 18.342], [4.398, 6.041, 20.044], [0.154, 3.912, 18.746], [5.805, 9.134, 23.37], [5.798, 2.632, 21.789], [9.076, 0.119, 19.553], [7.55, 5.033, 23.807], [7.183, 2.417, 17.567], [9.931, 6.78, 17.662], [0.545, 2.586, 23.748], [9.299, 3.883, 23.382], [5.902, 9.926, 19.873], [5.804, 5.353, 21.988], [1.014, 0.668, 13.332], [7.552, 6.472, 22.277], [6.944, 4.072, 16.247], [8.705, 9.046, 17.867], [2.306, 9.131, 23.37], [0.556, 6.466, 22.275], [0.007, 0.647, 15.083], [2.548, 3.05, 18.215], [2.311, 7.878, 21.785], [7.545, 2.59, 23.75], [4.059, 7.839, 23.743], [9.303, 5.356, 21.995], [2.12, 9.182, 19.733], [4.052, 1.22, 22.27], [9.338, 4.342, 20.119], [5.725, 5.889, 17.819], [4.334, 4.468, 15.953], [0.072, 9.037, 19.759], [0.56, 7.837, 23.742], [7.002, 1.261, 15.853], [2.304, 5.35, 21.985], [9.303, 9.135, 23.375], [9.24, 1.934, 14.261], [7.754, 6.057, 20.123], [0.553, 10.278, 23.801], [5.968, 4.862, 19.613], [7.027, 9.838, 16.766], [0.999, 1.795, 16.344], [2.3, 0.102, 21.981], [0.551, 1.218, 22.275], [2.301, 3.882, 23.378], [2.288, 7.553, 18.492], [5.805, 7.881, 21.785], [9.805, 8.165, 16.096], [8.914, 10.068, 15.624], [7.586, 9.565, 13.338], [2.362, 5.251, 13.511], [4.412, 0.915, 20.211], [2.297, 1.564, 12.701], [9.739, 3.296, 12.786], [0.072, 6.119, 20.072], [5.728, 5.272, 16.13], [0.018, 4.372, 14.209], [6.162, 0.656, 18.138], [3.32, 7.979, 15.081], [1.443, 2.869, 11.858], [8.698, 7.582, 14.66], [9.069, 1.484, 17.989], [5.444, 3.205, 18.619], [1.058, 5.782, 18.077], [2.825, 2.988, 15.951], [2.228, 0.361, 18.621], [4.386, 7.42, 18.576], [5.718, 9.139, 15.53], [2.613, 4.597, 11.616]]}, "structure_after_r2SCAN": {"cell_angstrom": [10.5, 10.5, 29.0], "elements": "O O O O O O Si O O O O Si O Si O O O O O O Si Si O O O Si O O Si Si O O Si O O O Si Si O O O Si O Si O Si O O O O O Si Si Si O O Si Si O Si O Si O Si O O O Si O O O Si O O O Hf O O O Hf Hf Hf O O O Hf Hf O O O O O O O O O O O Hf O O Hf O Hf O Hf O O Hf Hf O O Hf O O Hf Hf Hf O O O O O Hf Hf Hf O O O O O O Hf O O O Hf Hf O O Hf Hf O O Sc O O O O V Sc O V O O O O O O O Sc Sc O Sc O Sc", "tags": "1000110101101101010001000110101111010011010010111001100011011011001000101211222212112122121222211111122121122121211221122221211112122112111222121111111111111111111111", "positions_angstrom": [[6.423, 8.5, 18.032], [0.661, 9.747, 8.168], [6.392, 0.08, 5.904], [7.056, 6.276, 7.793], [8.31, 1.834, 11.946], [6.543, 4.173, 9.467], [3.548, 4.322, 8.415], [3.516, 0.303, 11.872], [1.014, 5.761, 5.546], [0.257, 7.412, 10.644], [8.169, 10.137, 10.372], [2.032, 4.522, 5.844], [6.224, 5.756, 11.412], [6.622, 10.054, 9.77], [0.21, 8.219, 6.05], [8.912, 2.137, 9.469], [8.786, 9.761, 6.893], [4.101, 5.246, 9.678], [6.623, 9.384, 8.318], [3.448, 2.837, 9.063], [7.683, 5.137, 8.724], [4.964, 10.082, 12.164], [4.848, 4.446, 7.446], [6.923, 8.059, 5.968], [3.56, 4.6, 5.193], [1.014, 6.718, 9.334], [4.556, 3.725, 11.558], [0.083, 6.417, 7.957], [1.884, 9.535, 9.191], [8.781, 2.547, 7.918], [10.066, 8.876, 12.724], [1.026, 6.864, 14.785], [2.031, 8.095, 14.323], [4.91, 8.714, 13.056], [0.452, 0.403, 5.79], [5.797, 0.773, 12.854], [10.4, 6.648, 6.347], [6.131, 1.59, 6.471], [1.595, 5.367, 9.97], [3.07, 2.27, 13.761], [1.228, 3.154, 5.396], [8.64, 8.265, 13.25], [7.602, 1.926, 7.03], [0.953, 1.858, 6.356], [2.172, 7.916, 9.016], [5.069, 4.354, 5.839], [8.453, 5.846, 9.949], [5.508, 9.456, 10.753], [8.548, 4.62, 12.259], [2.431, 1.623, 6.966], [10.278, 2.245, 7.411], [0.757, 8.565, 11.668], [8.009, 1.288, 10.473], [3.51, 1.493, 8.158], [5.62, 2.829, 5.519], [5.017, 1.381, 7.624], [7.862, 5.834, 11.48], [5.414, 4.636, 10.562], [8.871, 6.285, 5.86], [5.056, 8.004, 14.49], [1.288, 9.767, 10.7], [7.275, 6.494, 6.202], [5.869, 6.569, 14.721], [1.437, 5.257, 14.511], [2.263, 4.556, 7.456], [8.531, 4.134, 7.786], [6.476, 1.207, 9.882], [10.399, 9.663, 6.723], [6.222, 5.468, 5.447], [3.064, 0.186, 8.967], [1.999, 8.219, 12.708], [7.186, 9.444, 6.783], [8.107, 7.271, 12.139], [4.432, 10.261, 23.501], [4.465, 8.821, 19.607], [9.479, 7.624, 19.218], [9.669, 2.614, 21.499], [7.929, 7.821, 23.455], [7.934, 10.264, 23.503], [6.18, 3.862, 23.083], [4.37, 1.611, 18.121], [7.931, 1.203, 21.978], [7.873, 1.11, 19.924], [8.16, 9.084, 19.963], [4.43, 2.568, 23.45], [7.571, 0.949, 13.681], [4.435, 6.448, 21.977], [9.682, 0.084, 21.689], [0.598, 1.224, 19.856], [4.429, 5.011, 23.509], [8.182, 3.805, 18.746], [2.675, 2.608, 21.498], [0.935, 5.008, 23.513], [9.677, 7.862, 21.498], [6.184, 0.085, 21.686], [4.374, 1.555, 16.199], [1.269, 9.27, 15.172], [1.965, 4.841, 16.028], [1.225, 2.013, 18.091], [4.774, 6.0, 19.752], [0.548, 3.903, 18.506], [6.184, 9.113, 23.075], [6.178, 2.611, 21.495], [9.46, 0.101, 19.28], [7.93, 5.013, 23.513], [7.547, 2.318, 17.369], [10.257, 6.747, 17.467], [0.925, 2.566, 23.454], [9.679, 3.863, 23.088], [6.27, 9.838, 19.63], [6.183, 5.332, 21.693], [1.11, 0.614, 13.127], [7.932, 6.451, 21.983], [7.297, 3.956, 15.982], [9.08, 9.042, 17.695], [2.685, 9.11, 23.076], [0.936, 6.445, 21.981], [0.224, 0.647, 14.928], [2.956, 3.003, 17.948], [2.691, 7.857, 21.491], [7.924, 2.57, 23.456], [4.439, 7.819, 23.449], [9.683, 5.336, 21.701], [2.491, 9.14, 19.439], [4.431, 1.199, 21.976], [9.703, 4.331, 19.828], [6.07, 5.79, 17.518], [4.683, 4.369, 15.694], [0.462, 9.017, 19.525], [0.94, 7.816, 23.448], [7.254, 1.157, 15.688], [2.683, 5.33, 21.691], [9.682, 9.114, 23.081], [9.418, 1.911, 14.159], [8.127, 6.029, 19.848], [0.933, 10.257, 23.506], [6.333, 4.806, 19.314], [7.321, 9.686, 16.509], [1.318, 1.806, 16.105], [2.68, 0.082, 21.687], [0.931, 1.198, 21.98], [2.681, 3.862, 23.083], [2.65, 7.516, 18.215], [6.184, 7.86, 21.491], [10.09, 8.141, 15.947], [9.219, 10.01, 15.492], [7.695, 9.562, 13.371], [2.534, 5.248, 13.335], [4.752, 0.84, 19.938], [2.378, 1.515, 12.479], [9.874, 3.292, 12.691], [0.464, 6.105, 19.822], [6.084, 5.16, 15.836], [0.207, 4.347, 14.091], [6.486, 0.521, 17.895], [3.496, 7.784, 14.951], [1.502, 2.835, 11.686], [8.717, 7.57, 14.716], [9.463, 1.462, 17.708], [5.816, 3.109, 18.38], [1.414, 5.778, 17.84], [3.133, 2.939, 15.695], [2.588, 0.322, 18.333], [4.755, 7.36, 18.263], [5.796, 9.013, 15.499], [2.708, 4.545, 11.464]]}, "run_times": ["melt and quench of 2 cells with the learned potential PET-MAD, 64 runs (166 atoms): 2,687 to 6,491 s each on 4 vCPUs (AMD EPYC, Intel Xeon).", "r²SCAN relaxation, 128 runs (166 atoms): 112 to 1,077 s each on 16 vCPUs (AMD EPYC, Intel Xeon).", "HSE06 single point, 4 runs (166 atoms): 555 to 1,062 s each on 16 vCPUs (AMD EPYC, Intel Xeon)."]}